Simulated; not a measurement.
{"property": "core-level binding energies and their shifts (XPS)", "surface": "Si₀.₅Ge₀.₅(100), with OH on each dimer's Si and H on its Ge, on alternate sides of the row", "species": "O3 (ozone), after a reaction on the surface. It is split into 3 × O (bonded to the surface's Si). Within the adsorbate 2 O–O bonds opened. Within the slab 2 Si–Si bonds opened.", "structure_from": "r²SCAN+rVV10 in our DFT code relaxed it, after a search with a learned potential. That search was for the whole adsorbate and met this product on the way, so other products may lie lower, and the barrier to it wasn't calculated. In that functional it lies at -12.70 eV from the clean slab and the free adsorbate.", "series": ["Core levels of the products of the adsorption of oxidants on Si₀.₅Ge₀.₅(100), with OH on each dimer's Si and H on its Ge, on alternate sides of the row, changing the oxidant", "Core levels of the products of the adsorption of O3 on Si₀.₅Ge₀.₅(100), changing how the surface is ended"], "slab": "The slab was cut from the bulk crystal, with 7 atomic layers and an H-capped back. The lowest 2 layers and their H are held. The best arrangements from annealing with the learned potential PET-MAD-S were at most 0.01 eV lower in DFT. Here its cell has 28 Si, 28 Ge, 24 H and 7 O in all, on 1.22 nm², which makes 0.82 of the added species per nm². The alloy is one random arrangement, with each layer half Ge and every dimer Si–Ge, whereas Ge gathers at a real face.", "definition": "A binding energy is the energy that takes one electron out of that atom's core shell, with the other electrons relaxed and the nuclei held, as in the main line of an X-ray photoelectron spectrum (XPS). It counts from the clean face's vacuum level, with the substrate's own lines held where they are on the clean face, as spectra are aligned in practice. A measured spectrum counts from the sample's Fermi level, and so lies several eV lower, so it's the distances between the lines here, the substrate's included, that compare with one. A shift is this line less the other, so that a positive one is a higher binding energy. Its initial-state part is the change in the depth of the shell's Kohn–Sham level without a hole, and its final-state part is the rest, which is negative where the hole is better screened. Satellites, multiplets and vibrations are left out.", "method": "Plane-wave PAW DFT in VASP 6.6.1, in r²SCAN, HSE06 and PBEsol, all on that one structure, with a cutoff of 450 eV, real-space projectors, Gaussian smearing of 0.05 eV, a shifted 2×2 mesh, and the Coulomb kernel cut off across the vacuum. The PAW files are Si_GW, Ge_d, H and O. Each energy is the difference of two self-consistent total energies, with and without the hole (ΔSCF). The hole is spherical and has no spin, and the rest of the core is frozen. The runs have no spin. The electron leaves the slab. Our own classical correction turns the thin slab, with a hole in every cell, into a thick solid with one hole. It treats the hole as a charge in a layered dielectric (after Komsa and Pasquarello, Phys. Rev. Lett. 110, 095505, 2013), whose permittivity is the slab's own answer to a field in r²SCAN. With a hole the bands' fillings are held, with few or no empty bands, so VASP's warnings of too few bands and of their order are expected. The energy is minimised until a step gains under 3 meV, or for at most 16 steps (twice, if those still gain over 30), in PBEsol from the ground state's orbitals, and then in each other functional from the last one's. That aims at the state which grows out of the ground state, though where the hole pulls an empty level down, electrons can drift into it. Ge's 3d shell is in the valence, so a hole in its 3p shell stands in for one in 3d. HSE06 took one point of that mesh, plus r²SCAN's change from there to the whole mesh. Charges are Bader's, from critic2, and count the hole's own. They're only a rough guide to a shift, since a hole makes its atom's basin swell, and the border between two atoms of one element moves easily. So a species' gain of Bader electrons overstates what the hole draws from the slab, most of all where its atom is bonded to the surface. A bond here is a distance within about 0.4 Å of the sum of two covalent radii.", "scale": "The calculation gives only differences, so each functional is made to match one measured line of each element, which no shift depends on: O 1s at 539.9 eV in H2O gas (as given by Ozaki et al., 2016); Si 2p3/2 at 107.1 eV in SiH4 gas (our estimate from the 107.3 eV that Ozaki et al., 2016 give for Si 2p, which we take for the doublet's centre); Ge 3d5/2 at 36.85 eV in GeH4 gas (our estimate from the unresolved doublet's 36.9 eV in Perry and Jolly, 1973, on a later calibration).", "known_errors": "Our lab check was on bare and ended faces of Si, Ge, diamond and SiC, small organic molecules on Si and Ge, and bare III–V faces. r²SCAN missed 31 measured shifts between two lines of one element in one sample by 0.12 eV on average, or 25% of their mean size (HSE06 by 0.12 eV and PBEsol by 0.14 eV), and by 0.6 at most, and had the right sign in 24 of the 25 of 0.2 eV or more. It missed 6 distances between lines of unlike elements by 0.17 eV on average, or 0.06% (HSE06 by 0.16 eV and PBEsol by 0.24 eV), and by 0.3 at most. In a change of those from one species or surface to another it missed by 0.23 eV, or 25% of the changes' mean size. That met our own marks. On the molecules by which we chose the PAW files, r²SCAN's shifts differed on average from those of all-electron PySCF, whose whole core relaxes, by 0.03 eV for O (2%; 8 molecules; 0.05 eV in the final-state part alone), 0.18 eV for Si (7%; 6 molecules; 0.11 eV in the final-state part alone) and 0.04 eV for Ge (1%; 5 molecules; 0.10 eV in the final-state part alone). In tests on a few insulators and semiconductors, a line moved by 0.03 eV on average and 0.16 at most with the holes twice as far apart, at the same coverage (21 holes, in PBEsol); by 0.03 eV on average and 0.10 at most with a thicker slab (9 holes, in PBEsol); by 0.01 eV on average and 0.08 at most with a finer k-mesh (15 holes, in PBEsol); by 0.03 eV on average and 0.13 at most with a cutoff of 600 eV and exact projectors (9 holes, in r²SCAN). Between our thin slabs of one compound, the distance of the substrate's own lines from each other varies by up to about 0.4 eV (0.7 in SrTiO₃). No shift of a surface species from a free molecule was checked against measurements, and such a one also has the error of the face's vacuum level. The lines are for this coverage, and include the field of the species in the other cells. In three PBEsol tests outside metals, a quarter of the coverage moved a line by 0.14 to 0.37 eV, or 14 to 27% of the species' change to the vacuum level. A line also depends on its structure: bonds 0.02 Å shorter moved one molecule's Hf 4f by 0.22 eV.", "substrate": {"about": "Its own lines are of a hole on one atom near the clean slab's middle, which is only 6 Å under its outermost atoms, moved by their initial-state shifts to the mean of that element's atoms there.", "binding_energy_eV": {"Si 2p3/2": {"r²SCAN": 103.64, "HSE06": 103.74, "PBEsol": 103.76}, "Ge 3d5/2": {"r²SCAN": 33.32, "HSE06": 33.42, "PBEsol": 33.37}}, "standard_deviation_of_those_atoms'_levels_in_r²SCAN_eV": {"Si": 0.15, "Ge": 0.1}, "electronic_permittivity_in_the_slab's_middle_in_r²SCAN": 11.9, "change_of_the_vacuum_level_from_the_clean_face's_in_r²SCAN_eV": 0.04}, "lines": [{"line": "O 1s", "atom": "O1", "which_is": "O, bonded to 2 Si of the surface", "atoms_like_it_with_itself": 3, "bond_lengths_ang": {"surface Si": [1.62, 1.63]}, "height_over_the_clean_face's_outermost_heavy_atom_ang": -3.1, "binding_energy_eV": {"r²SCAN": 535.48, "HSE06": 535.41, "PBEsol": 535.5}, "shifts": [{"from": "free O3's O bonded to O", "eV": {"r²SCAN": -6.26, "HSE06": -6.34, "PBEsol": -6.27}, "initial-state_part_in_r²SCAN_eV": -3.36, "final-state_part_in_r²SCAN_eV": -2.9}], "in_r²SCAN": {"bader_charge_without_and_with_the_hole_e": [-1.65, -0.98], "species'_gain_of_bader_electrons_with_the_hole": 0.33, "range_of_the_like_atoms'_initial-state_shifts_from_this_one_eV": [-0.06, 0.21], "correction_for_the_hole's_images_already_included_eV": 2.21}}, {"line": "Si 2p3/2", "atom": "Si2", "which_is": "surface Si bonded to 2 Ge, and to 2 O of the species", "atoms_like_it_with_itself": 1, "bond_lengths_ang": {"Ge": [2.34, 2.38], "species O": [1.62, 1.62]}, "height_over_the_clean_face's_outermost_heavy_atom_ang": -4.3, "binding_energy_eV": {"r²SCAN": 105.01, "HSE06": 105.06, "PBEsol": 104.96}, "shifts": [{"from": "the substrate's own line", "eV": {"r²SCAN": 1.37, "HSE06": 1.33, "PBEsol": 1.2}, "initial-state_part_in_r²SCAN_eV": 0.67, "final-state_part_in_r²SCAN_eV": 0.7}], "in_r²SCAN": {"bader_charge_without_and_with_the_hole_e": [1.89, 1.41], "correction_for_the_hole's_images_already_included_eV": 2.18}}, {"line": "Si 2p3/2", "atom": "Si3", "which_is": "surface Si bonded to Si and Ge, and to 2 O of the species", "atoms_like_it_with_itself": 1, "bond_lengths_ang": {"Si": [2.32], "Ge": [2.33], "species O": [1.61, 1.64]}, "height_over_the_clean_face's_outermost_heavy_atom_ang": -2.5, "binding_energy_eV": {"r²SCAN": 104.96, "HSE06": 105.02, "PBEsol": 104.93}, "shifts": [{"from": "the substrate's own line", "eV": {"r²SCAN": 1.33, "HSE06": 1.28, "PBEsol": 1.17}, "initial-state_part_in_r²SCAN_eV": 0.53, "final-state_part_in_r²SCAN_eV": 0.8}], "in_r²SCAN": {"bader_charge_without_and_with_the_hole_e": [1.74, 1.14], "correction_for_the_hole's_images_already_included_eV": 2.25}}, {"line": "Si 2p3/2", "atom": "Si4", "which_is": "surface Si bonded to 2 Si and Ge, and to O of the species", "atoms_like_it_with_itself": 1, "bond_lengths_ang": {"Si": [2.33, 2.33], "Ge": [2.36], "species O": [1.63]}, "height_over_the_clean_face's_outermost_heavy_atom_ang": -2.5, "binding_energy_eV": {"r²SCAN": 104.26, "HSE06": 104.34, "PBEsol": 104.31}, "shifts": [{"from": "the substrate's own line", "eV": {"r²SCAN": 0.62, "HSE06": 0.6, "PBEsol": 0.55}, "initial-state_part_in_r²SCAN_eV": 0.15, "final-state_part_in_r²SCAN_eV": 0.47}], "in_r²SCAN": {"bader_charge_without_and_with_the_hole_e": [1.0, -0.1], "correction_for_the_hole's_images_already_included_eV": 2.25}}, {"line": "Si 2p3/2", "atom": "Si5", "which_is": "surface Si bonded to O and 2 Ge, and to O of the species", "atoms_like_it_with_itself": 1, "bond_lengths_ang": {"O": [1.64], "Ge": [2.39, 2.44], "species O": [1.64]}, "height_over_the_clean_face's_outermost_heavy_atom_ang": -1.2, "binding_energy_eV": {"r²SCAN": 105.34, "HSE06": 105.4, "PBEsol": 105.28}, "shifts": [{"from": "the substrate's own line", "eV": {"r²SCAN": 1.7, "HSE06": 1.66, "PBEsol": 1.52}, "initial-state_part_in_r²SCAN_eV": 0.92, "final-state_part_in_r²SCAN_eV": 0.78}], "in_r²SCAN": {"bader_charge_without_and_with_the_hole_e": [1.88, 1.4], "correction_for_the_hole's_images_already_included_eV": 2.33}}], "agreement_of_the_functionals": {"shifts_whose_sign_they_agree_on": 5, "shifts_whose_sign_they_disagree_on": 0, "their_mean_span": "0.13 eV, or 6% of the shifts' mean size"}, "clean_face's_top_atoms'_binding_energies_in_r²SCAN_eV": ["O bonded to H and Si, 0.0 Å deep: 536.54", "Si bonded to O and 3 Ge, 1.5 Å deep: 104.56", "Si bonded to O, Si and 2 Ge, 1.6 Å deep: 104.53", "Si bonded to O, 2 Si and Ge, 1.6 Å deep: 104.51"], "structure": {"about": "In Å, with z along the outward normal. The atoms with lines are numbered, and the rest of the species and the slab's nearest atoms follow.", "cell_ang": [[11.067, 0.0, 0.0], [0.0, 11.067, 0.0], [0.0, 0.0, 22.0]], "atoms": ["O1 0.00 0.00 0.00", "Si2 -0.94 0.40 -1.25", "Si3 -2.84 2.03 0.53", "Si4 0.90 -1.23 0.58", "Si5 -1.30 4.12 1.87", "O -2.26 0.91 -0.46", "O -1.68 2.56 1.57", "O -0.85 4.33 3.44", "H 0.02 4.02 3.70", "Si -3.77 3.38 -1.11", "Si 1.95 -2.36 -1.17", "Si -0.25 -2.91 1.71", "Ge -4.57 1.11 1.79", "Ge -2.21 -1.08 -2.54", "Ge 2.65 -0.17 1.76", "Ge 0.44 1.87 -2.52", "Ge 0.44 4.68 0.34", "Ge -3.24 5.58 1.61", "H -4.16 0.77 3.23", "H -3.69 6.06 3.01", "H 2.29 0.22 3.20", "O -0.66 -2.51 3.27", "Ge -5.09 -0.82 0.35", "Ge 3.30 7.42 0.30", "Si -5.07 4.63 0.34", "Si -4.98 1.88 -2.46", "Ge -3.62 -2.30 -0.98", "Ge 1.48 6.45 1.60"]}, "run_times": ["the ground state of a slab in VASP, in PBEsol and then r²SCAN, with its answer to a field (87 atoms): 832 s on 16 vCPUs (AMD EPYC).", "the ground state of a slab in VASP, in PBEsol and then r²SCAN and then HSE06 (87 atoms): 1,733 s on 16 vCPUs (AMD EPYC).", "a core hole of a slab in VASP, in PBEsol and then r²SCAN, 5 runs (87 atoms): 396 to 517 s each on 16 vCPUs (AMD EPYC).", "a core hole of a slab in VASP, in PBEsol and then r²SCAN and then HSE06, 5 runs (87 atoms): 731 to 939 s each on 16 vCPUs (AMD EPYC)."]}